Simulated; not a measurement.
{"formula": "Ba3Ag2", "space_group": "R-3", "property": "relaxed structure and formation energy", "method": {"name": "r²SCAN", "program": "dft", "known_error": "On alloys and other crystals with few anions or none in our tests, it missed measured formation enthalpies by 0.05 eV per atom and volumes by 1.5% on average. Its competing phases and elements may have used any of our builds. Put on one zero, their energies agreed within 0.13 meV per atom in nine of ten, but about one magnetic run in fifty ended in another state."}, "notes": ["A learned potential took the relaxation's first steps, and DFT finished it. No distortion of lower symmetry was looked for, except any that an order of spins or orbitals brings, so the crystal may be unstable against one.", "In our tests the cohesive energies of 22 transition metals missed by 0.4 eV per atom on average, and a compound carries its elements' errors in proportion.", "The states at the Fermi level are averaged over about 0.1 eV.", "A label such as Ba1 counts that element's sites, in the structure's order.", "Our list of phases has no other structure of this formula, so none was compared."], "caution": "Some of these results are doubtful; see the notes after them.", "values": {"formation_energy_eV_per_atom": null, "energy_above_hull_meV_per_atom": null, "cohesive_energy_eV_per_atom": 2.58, "band_gap_eV": 0.0, "states_at_fermi_level_per_eV_per_atom": 0.96, "unenhanced_sommerfeld_coefficient_mJ_per_K2_per_mol_of_atoms": 2.25, "density_g_per_cm3": 5.06, "volume_Å3_per_atom": 41.24, "magnetic_order": "ferromagnetic", "kind_of_order_is_decided_in_this_method": false, "net_moment_μB_per_formula_unit": 0.26, "dimensions_of_bonding": 3, "is_polar": false, "nearest_neighbours_Å": {"Ag–Ag": 3.0, "Ba–Ag": 3.42}, "neighbours": {"Ba1": "6 Ag at 3.57 Å and 8 Ba (2 at 4.00 and 6 at 4.11 Å)", "Ba2": "6 Ag (3 at 3.42 and 3 at 3.51 Å) and 4 Ba (1 at 4.00 and 3 at 4.29 Å)", "Ba3": "5 Ag (4 at 3.51 to 3.59 and 1 at 4.20 Å) and 11 Ba at 4.11 to 4.79 Å", "Ag": "1 Ag at 3.00 Å and 8 Ba (7 at 3.42 to 3.59 and 1 at 4.20 Å)"}, "lowest_mixture_of_other_formulas": null, "energy_above_that_mixture_meV_per_atom": null}, "structure": {"cell": {"a": 10.497, "c": 19.448}, "sites": [["Ba", "3a", 0, 0, 0], ["Ba", "6c", 0, 0, 0.2057], ["Ba", "18f", 0.0212, 0.261, 0.5939], ["Ag", "18f", 0.0268, 0.5973, 0.5612]], "relaxed_in": "r²SCAN", "before_relaxation": {"source": "a calculated one from the Materials Project", "space_group": "R-3", "cell": {"a": 10.561, "c": 19.474}, "sites": [["Ba", "3a", 0, 0, 0], ["Ba", "6c", 0, 0, 0.2062], ["Ba", "18f", 0.0211, 0.2627, 0.5937], ["Ag", "18f", 0.0271, 0.5974, 0.5614]]}}, "notes_on_the_results": {"notes": ["The relaxed crystal is itself among the listed phases, one from the Materials Project, and the Materials Project or the COD lists a sample in its space group.", "The magnetic order is undecided, since a rougher run with opposed spins, which are slight within the atomic spheres, ended near or below parallel spins and wasn't followed up. DFT often gives a metal weak moments that the real one lacks, so this one's may not be real."]}, "run_times": {"relaxation_and_ground_state": ["r²SCAN single point, 2 runs (15 atoms): 17 s (4×4×4 k-mesh, light settings) and 46 s (3×3×3 k-mesh, spin-polarised) on 4 vCPUs (AMD EPYC).", "r²SCAN single point, 7 runs (spin-polarised, light settings): from 17 s (15 atoms, 4×4×4 k-mesh) to 60 s (30 atoms, 32 k-points) on 16 vCPUs (AMD EPYC), summing to 3.8 min.", "r²SCAN relaxation, 3 runs (15 atoms): from 19 s (162 k-points, 4 steps) to 58 s (81 k-points, spin-polarised, 5 steps) on 16 vCPUs (AMD EPYC), summing to 2.2 min.", "r²SCAN single point with band energies (15 atoms, 162 k-points, bands at 70 k-points, spin-polarised): 75 s on 16 vCPUs (AMD EPYC).", "Together these used 2.0 vCPU-hours."]}}